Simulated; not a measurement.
{"formula": "Cd3TeS2", "space_group": "Fdd2", "property": "point defect", "of": {"defect": "Te on S's site", "site": ["S", "8a", 0, 0, 0.1355]}, "method": {"name": "r²SCAN+rVV10 supercell at one k-point, searched from several starting structures in PBEsol, corrected for its size, and set against HSE06's band edges", "program": "VASP 6.6.1, with our DFT code for the band edges and the permittivity, and pydefect 0.10.1 for the correction"}, "notes": ["Charges from +2 to −2 were calculated, in a supercell of 72 atoms whose images lie 12.1 Å apart. There, at one mean-value k-point, away from Γ, VASP relaxed 17 defect structures with PBEsol, and then, with r²SCAN+rVV10, the best at each charge that the defect held. A relaxation stops, often at its first step in the second functional, once it is predicted to gain under 4 meV more in the first or 8 meV in the second, and that gain is counted. One that runs out of steps may have up to 50 meV left. The size correction (after Kumagai and Oba) uses a static permittivity of 9.8 to 9.9 by axis. Of three sites it is on the one that is lowest at a charge of 0, by 0.08 and 0.12 eV in PBEsol. Its other charges were started only there, and on another site its levels may differ.", "An electron that might trap itself beside it wasn't sought. Only the nearest neighbours are listed, so longer bonds may be left out.", "The remaining notes are on the crystal's structure and ground state.", "Without spin–orbit coupling, a narrow gap in r²SCAN+rVV10 of a compound of Sb, Te, Hg or Tl can be too wide as well as too narrow."], "structure": {"cell": {"a": 8.579, "b": 25.74, "c": 12.114}, "sites": [["Cd", "16b", 0.0005, 0.2406, 0], ["Cd", "16b", 0.0184, 0.4186, 0.5164], ["Cd", "16b", 0.0182, 0.0783, 0.511], ["Te", "16b", 0.0017, 0.3295, 0.1331], ["S", "8a", 0, 0, 0.1355], ["S", "8a", 0, 0, 0.6361], ["S", "16b", 0.0006, 0.164, 0.1334]], "relaxed_in": "r²SCAN+rVV10", "starting_structure": "a calculated one from the Alexandria database"}, "values": {"host_band_gap_eV": 1.67, "stable_charges": [0], "transition_levels": [], "formation_energy_with_fermi_level_at_valence_band_top_eV": {"+2": 1.05, "0": 0.06}, "formation_energy_with_fermi_level_in_mid_gap_eV": 0.06, "growth_for_these_energies": {"favours_the_defect": "most", "chemical_potentials_from_elements_at_0_K_eV": {"Te": -1.03, "S": -1.57}, "in_equilibrium_with": ["the phases into which the crystal would decompose, in its place", "solid CdS from the Materials Project", "solid CdTe from the Materials Project"]}}, "ground_state": {"method": "r²SCAN+rVV10", "program": "our DFT code", "energy_above_hull_meV_per_atom": 23, "magnetic_order": "none"}, "notes_on_the_results": {"notes": ["Aligned by the mean electrostatic potential, HSE06's valence-band top lies 0.28 eV below r²SCAN+rVV10's, and its conduction-band bottom 0.23 eV above r²SCAN+rVV10's, whose gap is 1.17 eV with the supercell's settings. These values leave out spin–orbit coupling, which narrows the ground state's gap by 0.10 eV. Unless it is said below, a deep level stays put while those edges move, so its depth changes by that edge's shift.", "The defect is neutral at every Fermi level, with no level in the gap. No positive state was found to be stable in the gap (though the crossing (+2/0) lies only 0.50 eV inside the valence band).", "At a charge of 0, it has 4 Cd at 2.79 Å, where S had 4 Cd at 2.56 Å.", "These energies put the crystal 23 meV per atom above its competing phases of other formulas, which is within the functional's error, so it is taken as level with them, which narrows the chemical potentials' range or fixes them."], "on_the_method": {"known_error": "This sort of defect wasn't checked systematically, but donors' levels deeper than 0.1 eV were 0.4 eV from measured ones on average, and anion vacancies' 0.6 eV; formation energies were 0.5 eV off for Schottky and Frenkel pairs, nearly all in halides, and a like calculation of neutral oxygen vacancies was 0.8 eV off."}}, "run_times": {"this_property": ["Our DFT code, r²SCAN single point (24 atoms, 15 k-points): 34 s on 4 vCPUs (AMD EPYC).", "Our DFT code, r²SCAN single point (24 atoms, 75 k-points): 25 s on 16 vCPUs (AMD EPYC).", "Our DFT code, r²SCAN single point with band energies (24 atoms, 15 k-points, bands at 33 k-points): 31 s on 16 vCPUs (AMD EPYC).", "Our DFT code, r²SCAN single point with band energies (24 atoms, 15 k-points, bands at 4 k-points): 37 s on 4 vCPUs (AMD EPYC).", "Our DFT code, HSE06 single point (24 atoms, 32 k-points): 5.4 min on 32 vCPUs (AMD EPYC).", "Our DFT code, r²SCAN single point with band energies (24 atoms, 32 k-points, bands at 4 k-points): 42 s on 4 vCPUs (AMD EPYC).", "Our DFT code, r²SCAN DFPT Γ-point phonons, permittivity and Born charges with their ground state (24 atoms, 48 k-points, further k-points of its own for the field's response): 7.0 min on 16 vCPUs (AMD EPYC).", "pydefect, finite-size charge corrections, 13 runs: 2 to 3 s each on 4 vCPUs (Intel Xeon), summing to 27 s.", "Its runs, timed or not, include those on the perfect crystal, and any on an element, but not those behind its hull of competing phases."]}}